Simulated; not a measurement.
{"formula": "BaCa3Si10O6N12", "space_group": "P1", "property": "Seebeck coefficient against doping and temperature", "of": {"carriers": "electrons"}, "method": {"name": "Boltzmann equation at a constant relaxation time, on r²SCAN's bands with spin–orbit coupling", "program": "The DFT code and BoltzTraP2 26.3.1", "known_error": "In our only tests with gaps over 1 eV in r²SCAN, on three oxides and TiCoSb, whose gaps reach 2.2 eV, it fell short of all 14 measured coefficients, typically by a third. Our checks add no k-points between the lines that a note describes, so a value can occasionally be off by several times what they show, above all where many bands cross near an edge, as in a supercell."}, "notes": ["Each mass is that of one parabolic band with as many electrons and the same conductivity or Seebeck coefficient.", "While one sign of carrier conducts, the coefficient depends on how the relaxation time changes with energy, and not on its length. The second set of values has scattering in proportion to the density of states, which in doped crystals missed measurements by more, nearly always falling short, and sometimes had the wrong sign.", "The highest power factor is sought among the dopings of 10¹⁷ to 10²¹ per cm³ that give the coefficient the carriers' own sign, and leave the Fermi level within 0.5 eV of the gap.", "Doping only moves the Fermi level in the static crystal's bands, which is crude at 10²¹ per cm³. Phonon drag and polarons are left out, and whether the crystal can be so doped or so heated isn't calculated.", "The remaining notes are on the crystal's structure and ground state.", "The gap in r²SCAN is typically 20 to 30% too narrow, by our tests."], "caution": "Some of these results are doubtful; see the notes after them.", "structure": {"cell": {"a": 4.841, "b": 7.093, "c": 12.474, "alpha": 73.11, "beta": 84.8, "gamma": 70.55}, "sites": [["Ba", "1a", 0.0068, 0.0006, 0.0006], ["Ca", "1a", 0.242, 0.5839, 0.5282], ["Ca", "1a", 0.5961, 0.9045, 0.5269], ["Ca", "1a", 0.9112, 0.2688, 0.4844], ["Si", "1a", 0.092, 0.6381, 0.2512], ["Si", "1a", 0.0998, 0.9005, 0.7291], ["Si", "1a", 0.2813, 0.316, 0.1203], ["Si", "1a", 0.2917, 0.4474, 0.8629], ["Si", "1a", 0.4733, 0.8647, 0.2696], ["Si", "1a", 0.4804, 0.151, 0.7097], ["Si", "1a", 0.6568, 0.5675, 0.1193], ["Si", "1a", 0.6676, 0.6975, 0.8622], ["Si", "1a", 0.8533, 0.1107, 0.2515], ["Si", "1a", 0.8602, 0.3809, 0.7306], ["O", "1a", 0.091, 0.8928, 0.5996], ["O", "1a", 0.0913, 0.5083, 0.3804], ["O", "1a", 0.4345, 0.7938, 0.4035], ["O", "1a", 0.4343, 0.2217, 0.5737], ["O", "1a", 0.775, 0.1112, 0.3797], ["O", "1a", 0.7777, 0.5247, 0.6017], ["N", "1a", 0.0171, 0.532, 0.1528], ["N", "1a", 0.0267, 0.6979, 0.8271], ["N", "1a", 0.2104, 0.1022, 0.2149], ["N", "1a", 0.2241, 0.3403, 0.7592], ["N", "1a", 0.2614, 0.2997, 0.9897], ["N", "1a", 0.419, 0.6869, 0.2119], ["N", "1a", 0.4397, 0.9093, 0.7579], ["N", "1a", 0.5575, 0.7187, 0.9885], ["N", "1a", 0.6349, 0.481, 0.8286], ["N", "1a", 0.6251, 0.3173, 0.1519], ["N", "1a", 0.8176, 0.8844, 0.2308], ["N", "1a", 0.8315, 0.1348, 0.7405]], "relaxed_in": "r²SCAN", "starting_structure": "a calculated one from the Materials Project"}, "values": {"net_doping_per_cm3": [1e+18, 1e+19, 1e+20, 1e+21], "seebeck_coefficient_microvolt_per_K": {"300 K": [-503, -307, -126, -17], "600 K": [-578, -380, -186, -35], "900 K": [-617, -419, -222, -52]}, "seebeck_coefficient_with_scattering_by_density_of_states_microvolt_per_K": {"300 K": [-460, -267, -112, -11], "600 K": [-556, -360, -173, -25], "900 K": [-601, -403, -209, -38]}, "seebeck_coefficient_by_axis_microvolt_per_K": {"best conducting": {"300 K": [-508, -312, -130, -18], "600 K": [-584, -386, -191, -39], "900 K": [-622, -424, -227, -58]}, "second": {"300 K": [-505, -309, -126, -14], "600 K": [-576, -378, -183, -28], "900 K": [-613, -414, -217, -42]}, "third": {"300 K": [-431, -233, -41, 26], "600 K": [-487, -288, -88, 51], "900 K": [-518, -319, -118, 55]}}, "conductivity_over_relaxation_time_1e18_per_ohm_m_s": {"300 K": [0.03, 0.3, 2.8, 23], "600 K": [0.028, 0.28, 2.8, 23], "900 K": [0.027, 0.27, 2.7, 23]}, "conductivity_over_relaxation_time_by_axis_1e18_per_ohm_m_s": {"best conducting": {"300 K": [0.05, 0.5, 4.9, 44], "600 K": [0.049, 0.49, 4.9, 44], "900 K": [0.048, 0.48, 4.8, 44]}, "second": {"300 K": [0.035, 0.35, 3.4, 25], "600 K": [0.033, 0.33, 3.2, 25], "900 K": [0.032, 0.32, 3.1, 24]}, "third": {"300 K": [0.0049, 0.046, 0.24, 0.091], "600 K": [0.0024, 0.023, 0.15, 0.095], "900 K": [0.0015, 0.014, 0.11, 0.1]}}, "fermi_level_above_the_conduction_band_bottom_eV": {"300 K": [-0.09, -0.02, 0.06, 0.41], "600 K": [-0.23, -0.1, 0.04, 0.41], "900 K": [-0.38, -0.2, 0.0, 0.4]}, "conductivity_mass_in_electron_masses": {"300 K": [0.94, 0.94, 0.99, 1.2], "600 K": [1.0, 1.0, 1.0, 1.2], "900 K": [1.0, 1.0, 1.1, 1.2]}, "seebeck_mass_in_electron_masses": {"300 K": [1.1, 1.1, 1.0, 0.56], "600 K": [0.96, 0.96, 0.92, 0.59], "900 K": [0.87, 0.86, 0.83, 0.59]}, "highest_power_factor_over_relaxation_time_1e10_W_per_m_K2_s": {"300 K": 4.7, "600 K": 9.7, "900 K": 14}, "doping_at_that_power_factor_per_cm3": {"300 K": 7e+19, "600 K": 1e+20, "900 K": 2e+20}, "seebeck_coefficient_at_that_power_factor_microvolt_per_K": {"300 K": -154, "600 K": -164, "900 K": -168}, "gap_of_these_bands_eV": 3.63}, "ground_state": {"method": "r²SCAN", "program": "dft", "energy_above_hull_meV_per_atom": 4, "magnetic_order": "none"}, "notes_on_the_results": {"notes": ["The bands have a gap of 3.63 eV, against a gap of 3.63 eV without spin–orbit coupling.", "Within 0.3 eV of their bottom, the conduction bands have minima at Γ (one valley).", "The sums count the calculated bands' states within 1.2 eV of the band edges, with BoltzTraP2's limit on the Fermi function's argument (fd._FD_XMAX) set to 60. For the second set, our script finds the mean squared velocity at each energy in bins of 0.005 meV, on up to eight randomly shifted k-meshes.", "BoltzTraP2 interpolated the bands from 1,003 k-points that symmetry leaves distinct, and misses further points near the edges by about 1 meV. The crystal's lattice planes lie up to 11.9 Å apart, so each k-point near a band edge was put on a line of 16 across the zone, at right angles to those planes. As a check, the sums were repeated with lines of half as many, and with a Fourier series that is smoother from one line to the next, each time with other random shifts. That changes the given tables of Seebeck coefficients and conductivities by 1% or less, with a coefficient's size taken as at least 86 μV/K and at most 500.", "The values without an axis are for grains of all orientations side by side. In so low a symmetry the axes are the conductivity's principal ones, which are found anew at each doping and temperature. It can conduct under 5% as well along the third as it does at best, so the coefficient there is of little use."]}, "run_times": {"this_property": ["r²SCAN+SOC single point with band energies, 2 runs (32 atoms, 24 k-points): 54 s (bands at 62 k-points) and 4.0 min (bands at 190 k-points) on 16 vCPUs.", "r²SCAN+SOC single point with band energies, 4 runs (32 atoms, 24 k-points): from 9.0 min to 11 min (both of those: bands at 199 k-points) on 16 vCPUs (Intel Xeon), summing to 39 min.", "BoltzTraP2, band interpolation and Boltzmann transport, 3 runs (32 atoms, 16 bands): from 17 s (503 irreducible k-points) to 33 s (1,003 irreducible k-points) on 4 vCPUs (AMD EPYC), summing to 76 s.", "BoltzTraP2, band interpolation and search for valleys (32 atoms, 16 bands, 212 irreducible k-points): 2 s on 4 vCPUs (Intel Xeon).", "Together these used 12 vCPU-hours."]}}